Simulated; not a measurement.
{"formula": "PbMnO3", "space_group": "P2/c", "property": "magnetic ground state among collinear orders", "method": {"name": "r²SCAN+U+rVV10 (U = 1.7 eV on Mn)", "program": "dft", "known_error": "On oxides and halides with a U in our tests, it told rightly whether a magnet has a net moment or is an antiferromagnet in 158 of 184, missed measured ordered moments by 0.3 μB on average, and gave an order to 10 of 11 that really have none. Its competing phases and elements may have used any of our builds. Put on one zero, their energies agreed within 0.13 meV per atom in nine of ten, but about one magnetic run in fifty ended in another state."}, "notes": ["The moments are spins alone, and a site's is that within a sphere whose radius is about 0.4 of its atom's shortest bond.", "A label such as Mn1 counts that element's sites, in the structure's order.", "The values with spin–orbit coupling rest on a further run, with no atom moved and the spins started along c. All the others leave it out.", "The polarisation is averaged over about 0.1 eV.", "Moments that are too large can reverse the polarisation's sign, as they do in iron."], "caution": "Some of these results are doubtful; see the notes after them.", "structure": {"cell": {"a": 10.066, "b": 5.712, "c": 4.949, "beta": 96.42}, "sites": [["Pb", "4g", 0.3704, 0.2193, 0.4768], ["Mn", "2e", 0, 0.1259, 0.25], ["Mn", "2e", 0, 0.6238, 0.25], ["O", "4g", 0.0971, 0.3773, 0.1053], ["O", "4g", 0.0973, 0.1252, 0.6048], ["O", "4g", 0.4023, 0.1783, 0.9686]], "relaxed_in": "r²SCAN+U+rVV10 (U = 1.7 eV on Mn)", "starting_structure": "a calculated one from the Materials Project"}, "values": {"magnetic_order": "ferromagnetic", "kind_of_order_is_decided_in_this_method": false, "net_moment_μB_per_formula_unit": 3.0, "magnetisation_T": 0.49, "site_moments_μB": {"Mn1": 2.85, "Mn2": 2.77, "O1": -0.04, "O2": -0.05, "O3": -0.1}, "spin_polarisation_at_fermi_level_percent": 75, "with_spin_orbit": {"sizes_of_spin_moments_μB": {"Mn": 2.8}, "net_spin_moment_μB_per_formula_unit": 3.0}, "without_it_on_the_same_k_points": {"sizes_of_spin_moments_μB": {"Mn": 2.81}, "net_spin_moment_μB_per_formula_unit": 3.0}, "list_of_orders": [{"order": "parallel spins", "energy_meV_per_magnetic_atom": 0}, {"order": "spins opposed in none of the Mn2–Mn2 pairs at 2.85 Å, none of the Mn1–Mn2 pairs at 2.86 Å and all of the Mn1–Mn1 pairs at 10.07 Å", "energy_meV_per_magnetic_atom": 1.0}, {"order": "spins opposed in all of the Mn2–Mn2 pairs at 2.85 Å, 1/4 of the Mn1–Mn2 pairs at 2.86 Å and none of the Mn1–Mn1 pairs at 10.07 Å", "energy_meV_per_magnetic_atom": 16.1}]}, "ground_state": {"method": "r²SCAN+U+rVV10", "program": "dft", "energy_above_hull_meV_per_atom": 132}, "notes_on_the_results": {"notes": ["By their coarse meshes of k-points, the list's energies can be several meV off.", "The crystal lies 132 meV per atom above another structure of this formula, one from Alexandria in space group R-3.", "The magnetic order is undecided, since the lowest states are too close to rank with confidence. One of them has opposed spins and no net moment, and the values are for another.", "This is the lowest state found from 27 collinear starts. The list's distances and energies, per Mn, are from rougher runs with fewer k-points, on the structure relaxed from parallel spins. With the two compared states relaxed and with the full k-points, the best other state lies 0.9 meV per Mn higher. The list leaves out further states, from +16.5 up.", "The electrons with a U may settle in several states, and this is the lowest that a search found in this cell.", "The minority spin has a gap of 0.69 eV, with the Fermi level within 0.05 eV of its lower edge.", "The crystal comes out as a metal with its U, which suits insulators: a U favours moments, and an order of charges or orbitals that would open a gap can be missed."]}}